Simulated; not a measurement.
{"material": "amorphous SiO₂/largely crystalline HfO₂ with an oxide layer of 50% Be and 50% Ga", "family": "dipole layers between amorphous silica and largely crystalline hafnia", "design": {"dopant": "Be", "codopant": "Ga", "share": 50}, "added_cations_1e14_per_cm2": {"Be": 3.63, "Ga": 3.63}, "method": "Learned potentials made this structure. NEP89 quenched the two films, and PET-MAD relaxed them, and then, with every mass set to 25 u, melted the middle of the stack at 5000 K, held it at 3200 K for 4.5 ps, cooled it to 1400 K in 9 ps and then to 100 K, and relaxed it. r²SCAN at 500 eV (PAW, Γ point, dipole correction) then relaxed it for up to 12 steps, towards 0.12 eV/Å. Atoms tagged 0 stayed where the potentials put them, and those tagged 2 moved as one body. The undoped stacks' and crystalline oxides' values were calculated beforehand in the DFT code, with the same PAW files. A threshold shift is the vacuum step of a blank, which is the same stack with a layer of HfO₂, less this stack's.", "check_against_measurements": "This method missed its check: for six elements, differences between mean shifts were 0.32 V off, where 0.25 was allowed and predicting no change gives 0.44. That supports a large change's direction, and not its size. The other quantities are unchecked. No measured shift was compared for Be. No measured shift was compared for Ga.", "limits": "There is no silicon channel, gate metal or fixed charge, and the layer was put at the interface by hand. The potentials have no explicit long-range electrostatics. PET-MAD's energies favour large dipoles more than r²SCAN's do, so it probably exaggerates differences between layers. The slab's free faces can set its gap. The melt's height is fixed by an assumed volume for each oxide, which the added thickness mostly repeats.", "note": "This is one small glass. Its step scatters from glass to glass by 0.6 to 1.2 V, depending on the layer, so only the mean of many is a prediction. A state's shares are as the DFT code divides it among the atoms, and another division would give other shares.", "zero_of_the_shifts": "The blank only adds HfO₂ to HfO₂, which should shift nothing, yet its vacuum step lies 0.26 ± 0.05 V from that of the stack with no layer, for an unknown cause. So the zero of these shifts is unsure by about that much, and those from the blank were mostly more negative than the measured ones.", "threshold_shift_of_all_cells_V": {"mean": 0.03, "standard_error": 0.076, "cells": 126, "mean_from_the_stack_with_no_layer": 0.293}, "r2SCAN": {"vacuum_step_hafnia_less_silica_eV": -2.04, "slab_gap_eV": 3.508, "highest_filled_state_shares": {"Si": 0.0, "O": 0.94, "Hf": 0.01, "Be": 0.04, "Ga": 0.01}, "lowest_empty_state_shares": {"Si": 0.0, "O": 0.4, "Hf": 0.6, "Be": 0.0, "Ga": 0.0}, "threshold_shift_V": -0.042, "largest_force_left_eV_per_angstrom": 0.073, "dopants": {"Be": {"effective_coordination_number": 3.29, "oxygen_bond_angstrom": 1.601, "share_of_its_oxygens_on_Si": 0.42, "share_of_its_oxygens_on_Hf": 0.58}, "Ga": {"effective_coordination_number": 4.33, "oxygen_bond_angstrom": 1.889, "share_of_its_oxygens_on_Si": 0.38, "share_of_its_oxygens_on_Hf": 0.56}}, "Si_O_Si_bridges": 40, "oxygens_on_one_Si": 16, "O_O_bonds": 0}, "structure_from_the_learned_potentials": {"cell_angstrom": [10.5, 10.5, 28.0], "elements": "Si Si Si O O Si O Si O O O O O Si O Si O Si O O O Si O O Si O O O O O Si Si Si O Si Si O Si O O O O Si O Si O O O O O Si Si O O O Si Si O O O Si O O Si O O O O O O O O Hf O O O Hf O O O O O O O O O O O Hf Hf O O O O Hf O Hf Hf Hf Hf Hf O O O O Hf O Hf O Hf Hf O O O O Hf O O Hf O Hf Hf Hf O O Hf Hf O Hf Hf O O O O Hf O O O O O O O O O O Be O O Be O Ga Be O Be Ga O Ga Ga O O O O", "tags": "100000100111101010100010000011111100110000011010001111111110111101101000122212212212222111111221112121211212122211211122211221112212212111221221111111111111111111", "positions_angstrom": [[7.432, 6.177, 11.478], [4.351, 6.326, 8.787], [2.448, 8.462, 7.938], [2.838, 4.144, 6.098], [7.627, 9.33, 5.24], [5.653, 1.527, 7.687], [5.256, 0.618, 8.936], [7.677, 0.293, 5.934], [6.146, 0.677, 6.368], [2.256, 5.593, 12.693], [10.476, 6.903, 14.26], [3.954, 6.406, 10.359], [7.166, 4.617, 11.62], [7.079, 5.138, 6.04], [10.434, 8.696, 12.513], [1.261, 4.443, 6.348], [2.053, 4.127, 10.474], [0.442, 7.311, 6.289], [4.633, 8.923, 10.434], [1.574, 8.473, 6.554], [0.241, 3.421, 5.546], [9.214, 2.897, 5.863], [1.035, 3.274, 12.892], [8.537, 1.519, 5.204], [8.112, 7.9, 5.87], [5.745, 7.101, 8.628], [7.882, 7.853, 7.491], [10.353, 6.924, 7.739], [10.262, 3.224, 10.14], [0.078, 0.541, 11.315], [0.163, 7.373, 9.286], [9.788, 9.576, 11.255], [0.998, 3.068, 14.529], [0.219, 5.918, 10.023], [7.291, 6.694, 8.48], [4.309, 4.074, 6.776], [8.54, 6.771, 12.508], [9.371, 7.819, 13.416], [3.362, 9.729, 8.286], [4.557, 2.524, 7.089], [8.149, 4.062, 5.479], [8.451, 0.153, 7.352], [8.473, 1.536, 8.221], [9.785, 8.539, 9.993], [4.15, 10.257, 9.691], [7.405, 5.312, 7.632], [1.565, 8.196, 9.267], [3.285, 7.091, 7.852], [7.002, 2.208, 8.29], [9.685, 7.836, 5.436], [4.616, 7.554, 11.303], [9.7, 1.87, 10.845], [7.926, 6.516, 9.939], [3.665, 3.22, 12.206], [6.466, 9.63, 18.082], [2.838, 10.041, 16.034], [4.489, 1.818, 12.021], [8.968, 1.09, 9.633], [4.723, 1.447, 13.624], [4.376, 4.826, 8.211], [2.262, 4.108, 12.093], [8.525, 2.22, 11.891], [6.09, 1.961, 11.587], [0.733, 4.42, 9.588], [0.984, 4.418, 7.967], [3.747, 0.787, 10.958], [5.815, 9.69, 13.132], [9.368, 2.627, 7.461], [7.289, 6.966, 17.296], [7.318, 6.586, 5.306], [1.026, 5.926, 5.71], [5.529, 4.662, 5.851], [5.528, 1.028, 17.367], [3.822, 6.364, 20.974], [6.309, 1.118, 22.733], [3.822, 9.864, 20.976], [8.385, 2.938, 18.908], [6.351, 6.364, 20.776], [1.104, 6.36, 20.797], [7.35, 4.566, 18.355], [6.308, 4.615, 22.73], [3.509, 1.11, 22.794], [6.336, 2.604, 16.153], [8.749, 8.112, 22.796], [1.063, 4.611, 22.753], [6.309, 8.12, 22.726], [9.078, 2.857, 20.982], [7.398, 0.934, 14.097], [8.251, 10.018, 18.811], [5.696, 8.148, 16.891], [9.148, 8.209, 19.136], [4.384, 4.601, 19.283], [4.716, 6.302, 17.124], [6.351, 9.871, 20.772], [2.36, 6.361, 22.377], [8.957, 10.376, 16.859], [2.937, 9.46, 18.912], [2.12, 7.289, 13.823], [10.196, 1.109, 21.276], [0.092, 1.217, 17.028], [7.602, 9.862, 22.361], [3.776, 0.865, 15.909], [1.105, 9.862, 20.796], [2.103, 4.866, 18.197], [2.837, 6.45, 15.29], [2.36, 2.86, 22.376], [1.376, 2.532, 17.868], [10.193, 4.609, 21.279], [9.981, 5.97, 17.165], [7.601, 6.362, 22.363], [2.36, 9.861, 22.377], [9.078, 9.86, 20.98], [4.268, 2.9, 17.246], [9.413, 2.916, 17.24], [6.353, 2.86, 20.774], [3.122, 3.048, 18.775], [8.227, 9.742, 11.574], [7.115, 1.434, 18.59], [7.601, 2.858, 22.362], [3.509, 8.111, 22.793], [4.94, 4.614, 21.257], [6.554, 4.666, 16.424], [8.644, 6.314, 18.604], [1.106, 2.855, 20.794], [3.824, 2.862, 20.978], [3.418, 6.316, 18.687], [4.357, 2.83, 15.148], [4.129, 1.014, 19.019], [4.939, 8.115, 21.255], [4.941, 1.114, 21.256], [2.334, 9.204, 14.784], [1.064, 8.113, 22.754], [8.747, 4.608, 22.794], [3.844, 9.197, 17.065], [10.194, 8.111, 21.279], [9.832, 4.565, 19.231], [9.703, 1.048, 19.138], [2.019, 7.807, 18.778], [1.065, 1.113, 22.753], [8.751, 1.108, 22.795], [5.01, 4.76, 15.1], [9.079, 6.361, 20.984], [3.508, 4.613, 22.791], [2.529, 3.224, 14.941], [4.548, 8.126, 19.175], [5.808, 0.282, 14.242], [5.287, 7.593, 14.989], [6.1, 10.161, 15.775], [7.261, 3.129, 11.689], [7.957, 5.104, 15.218], [7.214, 0.484, 12.331], [4.352, 6.221, 15.464], [3.88, 7.838, 12.731], [5.187, 8.381, 13.641], [0.436, 4.284, 17.547], [0.333, 4.266, 15.428], [7.977, 10.16, 15.273], [9.648, 5.659, 15.364], [0.4, 1.669, 15.111], [1.701, 10.342, 17.249], [8.506, 8.616, 14.492], [6.092, 7.076, 11.751]]}, "structure_after_r2SCAN": {"cell_angstrom": [10.5, 10.5, 28.0], "elements": "Si Si Si O O Si O Si O O O O O Si O Si O Si O O O Si O O Si O O O O O Si Si Si O Si Si O Si O O O O Si O Si O O O O O Si Si O O O Si Si O O O Si O O Si O O O O O O O O Hf O O O Hf O O O O O O O O O O O Hf Hf O O O O Hf O Hf Hf Hf Hf Hf O O O O Hf O Hf O Hf Hf O O O O Hf O O Hf O Hf Hf Hf O O Hf Hf O Hf Hf O O O O Hf O O O O O O O O O O Be O O Be O Ga Be O Be Ga O Ga Ga O O O O", "tags": "100000100111101010100010000011111100110000011010001111111110111101101000122212212212222111111221112121211212122211211122211221112212212111221221111111111111111111", "positions_angstrom": [[7.415, 6.116, 11.445], [4.351, 6.326, 8.787], [2.448, 8.462, 7.938], [2.838, 4.144, 6.098], [7.627, 9.33, 5.24], [5.653, 1.527, 7.687], [5.282, 0.587, 8.923], [7.677, 0.293, 5.934], [6.146, 0.677, 6.368], [2.235, 5.482, 12.655], [10.468, 6.777, 14.2], [3.937, 6.381, 10.351], [7.132, 4.558, 11.565], [7.079, 5.138, 6.04], [10.41, 8.631, 12.494], [1.261, 4.443, 6.348], [2.08, 4.055, 10.419], [0.442, 7.311, 6.289], [4.635, 8.894, 10.423], [1.574, 8.473, 6.554], [0.241, 3.421, 5.546], [9.214, 2.897, 5.863], [1.04, 3.131, 12.785], [8.537, 1.519, 5.204], [8.112, 7.9, 5.87], [5.745, 7.101, 8.628], [7.882, 7.853, 7.491], [10.353, 6.924, 7.739], [10.26, 3.211, 10.147], [0.067, 0.502, 11.321], [0.176, 7.352, 9.284], [9.778, 9.537, 11.248], [0.978, 2.9, 14.414], [0.252, 5.9, 10.025], [7.291, 6.694, 8.48], [4.309, 4.074, 6.776], [8.542, 6.667, 12.474], [9.37, 7.714, 13.372], [3.362, 9.729, 8.286], [4.557, 2.524, 7.089], [8.149, 4.062, 5.479], [8.451, 0.153, 7.352], [8.473, 1.536, 8.221], [9.786, 8.512, 9.981], [4.169, 10.227, 9.669], [7.405, 5.312, 7.632], [1.57, 8.19, 9.269], [3.285, 7.091, 7.852], [7.002, 2.208, 8.29], [9.685, 7.836, 5.436], [4.614, 7.522, 11.286], [9.711, 1.847, 10.847], [7.934, 6.489, 9.928], [3.686, 3.158, 12.18], [6.48, 9.413, 17.999], [2.824, 9.891, 15.941], [4.496, 1.758, 11.979], [8.976, 1.083, 9.627], [4.732, 1.342, 13.563], [4.376, 4.826, 8.211], [2.268, 4.012, 12.036], [8.524, 2.188, 11.888], [6.093, 1.907, 11.544], [0.739, 4.395, 9.58], [0.984, 4.418, 7.967], [3.734, 0.755, 10.916], [5.821, 9.569, 13.103], [9.368, 2.627, 7.461], [7.226, 6.701, 17.188], [7.318, 6.586, 5.306], [1.026, 5.926, 5.71], [5.529, 4.662, 5.851], [5.52, 0.902, 17.284], [3.764, 6.161, 20.866], [6.251, 0.914, 22.625], [3.764, 9.66, 20.868], [8.37, 2.734, 18.783], [6.293, 6.161, 20.668], [1.046, 6.157, 20.689], [7.331, 4.362, 18.272], [6.25, 4.412, 22.623], [3.451, 0.907, 22.686], [6.284, 2.489, 16.148], [8.691, 7.908, 22.689], [1.005, 4.407, 22.646], [6.251, 7.917, 22.618], [9.02, 2.654, 20.874], [7.378, 0.84, 14.067], [8.249, 9.826, 18.702], [5.654, 7.978, 16.838], [9.12, 7.998, 19.031], [4.317, 4.411, 19.18], [4.684, 6.117, 17.04], [6.293, 9.668, 20.664], [2.302, 6.158, 22.269], [8.946, 10.204, 16.769], [2.9, 9.283, 18.802], [2.099, 7.173, 13.777], [10.138, 0.906, 21.169], [0.069, 1.036, 16.894], [7.544, 9.659, 22.253], [3.777, 0.691, 15.805], [1.047, 9.659, 20.688], [2.048, 4.685, 18.087], [2.8, 6.33, 15.249], [2.302, 2.656, 22.268], [1.322, 2.362, 17.755], [10.135, 4.405, 21.171], [9.931, 5.774, 17.042], [7.543, 6.158, 22.256], [2.302, 9.658, 22.269], [9.02, 9.656, 20.872], [4.17, 2.699, 17.162], [9.375, 2.711, 17.106], [6.295, 2.657, 20.666], [3.053, 2.855, 18.69], [8.214, 9.702, 11.542], [7.106, 1.218, 18.534], [7.543, 2.655, 22.255], [3.451, 7.908, 22.685], [4.882, 4.41, 21.15], [6.517, 4.617, 16.355], [8.621, 6.107, 18.491], [1.048, 2.652, 20.687], [3.766, 2.659, 20.87], [3.357, 6.125, 18.585], [4.329, 2.71, 15.083], [4.108, 0.824, 18.941], [4.881, 7.912, 21.147], [4.883, 0.91, 21.149], [2.266, 9.084, 14.698], [1.006, 7.909, 22.646], [8.689, 4.405, 22.687], [3.801, 8.999, 16.955], [10.136, 7.908, 21.171], [9.808, 4.364, 19.121], [9.697, 0.862, 19.039], [1.982, 7.633, 18.712], [1.007, 0.91, 22.646], [8.693, 0.904, 22.688], [4.975, 4.622, 15.019], [9.021, 6.158, 20.877], [3.45, 4.41, 22.684], [2.496, 3.066, 14.86], [4.518, 7.929, 19.057], [5.787, 0.159, 14.187], [5.271, 7.437, 14.931], [6.083, 10.031, 15.722], [7.256, 3.076, 11.641], [7.914, 4.942, 15.108], [7.222, 0.458, 12.29], [4.316, 6.08, 15.384], [3.862, 7.763, 12.709], [5.185, 8.266, 13.606], [0.397, 4.098, 17.405], [0.283, 4.088, 15.299], [7.943, 10.024, 15.194], [9.607, 5.488, 15.229], [0.387, 1.492, 14.985], [1.697, 10.194, 17.168], [8.502, 8.479, 14.464], [6.085, 7.023, 11.732]]}, "run_times": ["melt and quench of 2 cells with the learned potential PET-MAD, 64 runs (162 atoms): 2,162 to 5,181 s each on 4 vCPUs (AMD EPYC, Intel Xeon).", "r²SCAN relaxation, 127 runs (162 atoms): 99 to 544 s each on 16 vCPUs (AMD EPYC, Intel Xeon).", "HSE06 single point, 4 runs (162 atoms): 390 to 727 s each on 16 vCPUs (AMD EPYC, Intel Xeon)."]}